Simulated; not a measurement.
{"formula": "La8CoNi2Ir", "space_group": "P2/m", "property": "magnetic ground state among collinear orders", "method": {"name": "r²SCAN", "program": "dft", "known_error": "On metals of V to Ni other than oxides and halides in our tests, it told rightly whether a magnet has a net moment or is an antiferromagnet in 82 of 96, made strong magnets' net moments 14% too large on average, and gave moments to 13 of 22 that have no magnetic order. Its competing phases and elements may have used any of our builds. Put on one zero, their energies agreed within 0.13 meV per atom in nine of ten, but about one magnetic run in fifty ended in another state."}, "notes": ["The values leave out spin–orbit coupling.", "r²SCAN puts the magnetic metals Cr, Fe and Co too low in energy beside many of their compounds, so one that has been made can seem unstable, most of all where that element is among its competing phases."], "values": {"magnetic_order": "none", "kind_of_order_is_decided_in_this_method": true, "net_moment_μB_per_formula_unit": 0.0}, "structure": {"cell": {"a": 6.419, "b": 8.492, "c": 6.816, "beta": 92.28}, "sites": [["La", "2m", 0.3749, 0, 0.2613], ["La", "2n", 0.3821, 0.5, 0.2603], ["La", "4o", 0.1309, 0.2399, 0.7747], ["Co", "1a", 0, 0, 0], ["Ni", "2l", 0.5, 0.25, 0.5], ["Ir", "1b", 0, 0.5, 0]], "relaxed_in": "r²SCAN", "starting_structure": "a calculated one from the Alexandria database"}, "ground_state": {"method": "r²SCAN", "program": "dft", "energy_above_hull_meV_per_atom": 66}, "notes_on_the_results": {"notes": ["No lower state came from starting with parallel spins. The relaxation ended with a net 0.16 μB in its cell of 12 atoms, which counts as only a trace, so the final run had no spin."]}}